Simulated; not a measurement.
{"formula": "Ba2Sr3CaS6", "space_group": "C2/m", "property": "Bader charges", "method": {"name": "r²SCAN+rVV10, with Bader's analysis of the density", "program": "our DFT code", "known_error": "In our tests on over 100 crystals, our DFT code's and VASP's mean charges of an element differed by 0.01 e in the median, and by about 0.3 e at most, in perchlorates, where our DFT code's match a calculation with all the electrons."}, "notes": ["A Bader charge is not an oxidation state: in a salt it's usually smaller, and in an alloy it also counts how the atoms share the space.", "Our own script averages the atoms' charges, and gives any maximum of the density on a bond between two like atoms of a non-metal or metalloid to those atoms.", "The remaining notes are on the crystal's structure and ground state.", "The gap in r²SCAN+rVV10 is typically 20 to 30% too narrow, by our tests."], "values": {"mean_charges_e": {"Ba": 1.44, "Sr": 1.53, "Ca": 1.55, "S": -1.5}, "mean_basin_volumes_Å3": {"Ba": 26.3, "Sr": 19.2, "Ca": 14.6, "S": 35.9}}, "structure": {"cell": {"a": 7.473, "b": 12.942, "c": 7.46, "beta": 109.53}, "sites": [["Ba", "4g", 0, 0.1667, 0], ["Sr", "2c", 0, 0, 0.5], ["Sr", "4h", 0, 0.3332, 0.5], ["Ca", "2b", 0, 0.5, 0], ["S", "4i", 0.2681, 0, 0.2525], ["S", "8j", 0.2442, 0.3412, 0.2561]], "relaxed_in": "r²SCAN+rVV10", "starting_structure": "a calculated one from the Alexandria database"}, "ground_state": {"method": "r²SCAN+rVV10", "program": "our DFT code", "energy_above_hull_meV_per_atom": 36, "magnetic_order": "none"}, "run_times": {"this_property": ["Our DFT code, r²SCAN+rVV10 single point with Bader charges (12 atoms, 5×5×5 k-mesh): 13 s on 16 vCPUs (AMD EPYC)."]}}